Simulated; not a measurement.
{"formula": "SrTeO3", "space_group": "P2_1/c", "property": "relaxed structure and formation energy", "method": {"name": "r²SCAN", "program": "our DFT code", "known_error": "On oxides and halides in our tests, it missed measured formation enthalpies by 0.07 eV per atom and volumes by 1% on average. Its competing phases and elements may have used any of our builds. Put on one zero, their energies agreed within 0.13 meV per atom in nine of ten, but about one magnetic run in fifty ended in another state."}, "notes": ["A learned potential took the relaxation's first steps, and DFT finished it. No distortion of lower symmetry was looked for, except any that an order of spins or orbitals brings, so the crystal may be unstable against one.", "The values with spin–orbit coupling rest on a further run, with no atom moved. All the others leave it out. In our tests on six compounds, our DFT code and VASP differed by 0.01 eV per atom on average in the coupling's effect on the formation energy.", "The hull is built from a list of measured and predicted phases of these elements, in the same method. Most of those were relaxed by a learned potential and then loosely by DFT, which in a few left the potential's cell as it was.", "A label such as O1 counts that element's sites, in the structure's order.", "The formation energy is relative to fcc Sr (ferromagnetic in r²SCAN, unlike the real metal; the moments lower that metal by about 8 meV per Sr atom), trigonal Te and O₂ molecules.", "The gap in r²SCAN is typically 20 to 30% too narrow, by our tests."], "structure": {"cell": {"a": 6.796, "b": 7.238, "c": 8.716, "beta": 126.73}, "sites": [["Sr", "4e", 0.139, 0.1286, 0.3695], ["Te", "4e", 0.372, 0.6689, 0.6048], ["O", "4e", 0.0881, 0.6839, 0.9799], ["O", "4e", 0.2221, 0.0297, 0.9368], ["O", "4e", 0.394, 0.5899, 0.8189]], "relaxed_in": "r²SCAN", "before_relaxation": {"source": "a calculated one from the Materials Project", "space_group": "P2_1/c", "cell": {"a": 6.792, "b": 7.24, "c": 8.679, "beta": 126.5}, "sites": [["Sr", "4e", 0.1389, 0.129, 0.3695], ["Te", "4e", 0.3733, 0.6699, 0.6036], ["O", "4e", 0.0878, 0.6852, 0.9788], ["O", "4e", 0.225, 0.0288, 0.9353], ["O", "4e", 0.3947, 0.589, 0.8177]]}}, "values": {"formation_energy_eV_per_atom": -2.106, "energy_above_hull_meV_per_atom": 0, "cohesive_energy_eV_per_atom": 4.62, "band_gap_eV": 4.13, "gap_is_direct": false, "least_direct_gap_eV": 4.27, "density_g_per_cm3": 5.09, "volume_Å3_per_atom": 17.18, "magnetic_order": "none", "formation_energy_with_spin_orbit_eV_per_atom": -2.096, "band_gap_with_spin_orbit_eV": 4.11, "least_direct_gap_with_spin_orbit_eV": 4.25, "dimensions_of_bonding": 3, "is_polar": false, "nearest_neighbours_Å": {"Te–O": 1.86, "Sr–O": 2.53}, "neighbours": {"Sr": "7 O at 2.53 to 2.81 Å and 2 Te at 3.47 and 3.51 Å [1 more O at 3.59 Å]", "Te": "3 O (1 at 1.86, 1 at 1.87 and 1 at 1.88 Å) and 2 Sr at 3.47 and 3.51 Å", "O1": "1 Te at 1.88 Å and 3 Sr (1 at 2.56, 1 at 2.59 and 1 at 2.81 Å)", "O2": "1 Te at 1.86 Å and 2 Sr at 2.53 and 2.57 Å", "O3": "1 Te at 1.87 Å and 2 Sr at 2.57 and 2.69 Å"}, "lowest_mixture_of_other_formulas": [{"formula": "Sr3Te4O11", "space_group": "P-1", "share_of_atoms": 0.72, "formation_energy_eV_per_atom": -1.963, "structure_is_from": "the Materials Project"}, {"formula": "Sr3TeO6", "space_group": "P-1", "share_of_atoms": 0.267, "formation_energy_eV_per_atom": -2.558, "structure_is_from": "the Materials Project"}, {"formula": "Te", "share_of_atoms": 0.013}], "energy_above_that_mixture_meV_per_atom": -11}, "measured": ["Measured on SrTeO3 (phase not stated): density 4.82 g/cm³.", "Measured on SrTeO3 (C2): volume 17.89 Å³/atom (295 K, diffraction)."], "notes_on_the_results": {"notes": ["Through its 7 O, Sr shares edges with 4 Sr and 1 Te, and corners with 2 Sr and 5 Te. Through its 3 O, Te shares an edge with 1 Sr, and corners with 5 Sr.", "Another structure of this formula, a measured one (COD 2212468) in space group C2, lies 3 meV per atom above the crystal, which counts as a tie, and its volume is about 5% larger.", "The relaxed crystal is itself among the listed phases, one from the Materials Project, and the Materials Project or the COD lists a sample in its space group.", "No moments survive from a start with parallel spins.", "The band gap is indirect, from the zone-boundary point k = (0.5, 0.5, −0.5) to Γ. The least direct gap lies at a point near k = (0, 0.21, 0). Here k is in the reciprocal axes of the conventional cell."]}, "run_times": {"relaxation_and_ground_state": ["Our DFT code, r²SCAN single point, 3 runs (20 atoms): from 9 s (3×3×3 k-mesh) to 19 s (120 k-points) on 4 vCPUs (AMD EPYC), summing to 43 s.", "Our DFT code, r²SCAN relaxation (20 atoms, 36 k-points, 6 steps): 20 s on 4 vCPUs (Intel Xeon 6975P-C).", "Our DFT code, r²SCAN single point with band energies, 3 runs (20 atoms, 36 k-points): from 8 s (bands at 30 k-points) to 11 s (bands at 89 k-points) on 16 vCPUs (AMD EPYC), summing to 27 s.", "Our DFT code, r²SCAN+SOC single point with band energies (20 atoms, 3×3×3 k-mesh, bands at 16 k-points): 15 s on 16 vCPUs (AMD EPYC).", "Together these used 15 vCPU-minutes."]}}